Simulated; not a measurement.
{"formula": "CuCrHfS4", "space_group": "Imma", "property": "phonon spectrum", "method": {"name": "harmonic phonons by finite displacements in r²SCAN", "program": "The DFT code for the forces and phonopy 4.13 for the interpolation, with our own scripts for the force constants and sums", "known_error": "In our tests of r²SCAN on magnetic insulators, mostly with a U, the highest optical frequency at Γ, without any longitudinal shift, was typically 1% from the measured one and at worst 35% (17 crystals), and the entropy, which lacks the spins' part, up to 22% too low (4)."}, "notes": ["The force constants are from frozen waves at 5 distinct wavevectors, on a superlattice that is at least 14 Å across.", "The sums over the modes are given whether or not the crystal survives to each temperature, and leave out anharmonicity, thermal expansion and the spins' part.", "An instability between the calculated wavevectors could be missed, as could a weak one to a uniform strain.", "The Debye temperature is that of a Debye spectrum with the same mean frequency, and can lie far from the usual one, which rests on the sound waves.", "The dispersion's lines are in the reciprocal axes of the conventional cell, and run from Γ up to the wave that doubles the primitive cell. A point with * is interpolated, which is least sure for the lowest branches, and can make a real mode imaginary. Without the LO–TO splitting, its longitudinal modes may be too low at ζ = 0, and any interpolated point is less sure.", "Wavevectors q are in the reciprocal axes of the conventional cell.", "The values leave out spin–orbit coupling.", "The remaining notes are on the crystal's structure and ground state.", "r²SCAN can choose the wrong magnetic order, or give one to a crystal that really has none."], "caution": "Some of these results are doubtful; see the notes after them.", "structure": {"cell": {"a": 7.211, "b": 7.183, "c": 10.086}, "sites": [["Cu", "4e", 0, 0.25, 0.6201], ["Cr", "4a", 0, 0, 0], ["Hf", "4c", 0.25, 0.25, 0.25], ["S", "8h", 0, 0.0028, 0.2425], ["S", "8i", 0.2301, 0.25, 0.9995]], "relaxed_in": "r²SCAN", "starting_structure": "a calculated one from the Materials Project"}, "values": {"has_imaginary_modes": false, "highest_frequency_cm-1": 396, "optical_frequencies_at_gamma_cm-1": [59, 64, 69, 102, 105, 108, 116, 116, 118, 122, 155, 166, 168, 181, 215, 224, 229, 234, 244, 252, 258, 260, 263, 265, 279, 279, 282, 284, 286, 299, 299, 332, 335, 343, 354, 355, 358, 380, 396], "frequencies_at_zone_boundary_cm-1": {"q = (0, 1/2, 1/2)": [41, 49, 60, 68, 90, 93, 95, 97, 101, 108, 122, 147, 165, 167, 168, 171, 173, 176, 202, 244, 246, 247, 252, 258, 261, 265, 266, 269, 277, 279, 292, 296, 320, 322, 329, 341, 347, 352, 355, 358, 377, 383], "q = (0, 0, 1)": [44, 60, 60, 68, 82, 83, 112, 113, 117, 119, 121, 140, 153, 166, 170, 173, 179, 197, 228, 231, 244, 248, 257, 258, 265, 265, 269, 272, 275, 283, 285, 286, 312, 327, 328, 332, 340, 344, 357, 364, 367, 386], "q = (1/2, 0, 1/2)": [53, 57, 59, 65, 85, 101, 104, 104, 106, 115, 128, 129, 134, 159, 166, 170, 178, 231, 233, 234, 245, 253, 256, 263, 266, 269, 271, 275, 278, 280, 283, 291, 292, 316, 329, 331, 343, 349, 354, 362, 382, 387], "q = (1/2, 1/2, 0)": [62, 62, 70, 70, 89, 89, 109, 109, 116, 116, 128, 128, 158, 158, 168, 168, 173, 173, 238, 238, 257, 257, 261, 261, 269, 269, 272, 272, 274, 274, 292, 292, 313, 313, 335, 335, 344, 344, 364, 364, 372, 372]}, "dispersion_cm-1": {"(ζ, 0, 0)": {"ζ = 0": [0, 0, 0, 59, 64, 69, 102, 105, 108, 116, 116, 118, 122, 155, 167, 168, 181, 215, 224, 229, 234, 244, 252, 258, 260, 263, 265, 279, 279, 282, 284, 286, 299, 299, 332, 335, 343, 354, 355, 358, 380, 396], "ζ = 1/2*": [46, 53, 60, 73, 91, 95, 104, 109, 112, 115, 115, 125, 127, 161, 168, 172, 177, 230, 231, 234, 245, 253, 257, 260, 265, 270, 271, 273, 275, 279, 284, 291, 301, 312, 331, 333, 340, 340, 357, 363, 381, 387], "ζ = 1": [44, 60, 60, 68, 82, 83, 112, 113, 117, 119, 121, 140, 153, 166, 170, 173, 179, 197, 228, 231, 244, 248, 257, 258, 265, 265, 269, 272, 275, 283, 285, 286, 312, 327, 328, 332, 340, 344, 357, 364, 367, 386]}, "(0, ζ, 0)": {"ζ = 0": [0, 0, 0, 59, 64, 69, 102, 105, 108, 116, 116, 118, 122, 155, 167, 168, 181, 215, 224, 229, 234, 244, 252, 258, 260, 263, 265, 279, 279, 282, 284, 286, 299, 299, 332, 335, 343, 354, 355, 358, 380, 396], "ζ = 1/2*": [32, 59, 61, 65, 81, 88, 94, 104, 107, 110, 120, 138, 163, 167, 167, 169, 176, 176, 203, 241, 242, 247, 252, 259, 265, 265, 267, 269, 274, 280, 289, 302, 310, 322, 333, 339, 347, 351, 354, 366, 369, 384], "ζ = 1": [44, 60, 60, 68, 82, 83, 112, 113, 117, 119, 121, 140, 153, 166, 170, 173, 179, 197, 228, 231, 244, 248, 257, 258, 265, 265, 269, 272, 275, 283, 285, 286, 312, 327, 328, 332, 340, 344, 357, 364, 367, 386]}, "(0, 0, ζ)": {"ζ = 0": [0, 0, 0, 59, 64, 69, 102, 105, 108, 116, 116, 118, 122, 155, 167, 168, 181, 215, 224, 229, 234, 244, 252, 258, 260, 263, 265, 279, 279, 282, 284, 286, 299, 299, 332, 335, 343, 354, 355, 358, 380, 396], "ζ = 1/2*": [41, 45, 61, 67, 73, 75, 100, 110, 113, 115, 119, 130, 137, 163, 172, 173, 179, 208, 231, 231, 234, 248, 250, 258, 262, 268, 271, 274, 277, 277, 283, 289, 306, 312, 330, 335, 344, 352, 356, 359, 374, 393], "ζ = 1": [44, 60, 60, 68, 82, 83, 112, 113, 117, 119, 121, 140, 153, 166, 170, 173, 179, 197, 228, 231, 244, 248, 257, 258, 265, 265, 269, 272, 275, 283, 285, 286, 312, 327, 328, 332, 340, 344, 357, 364, 367, 386]}}, "density_of_states": {"bin_width_cm-1": 20, "percent_of_modes": [0, 1, 3, 7, 4, 10, 5, 2, 9, 1, 2, 5, 8, 15, 6, 4, 5, 8, 5, 2]}, "mean_frequency_cm-1": 220, "mean_frequency_by_element_cm-1": {"Cu": 129, "Cr": 217, "Hf": 105, "S": 273}, "debye_temperature_of_the_mean_frequency_K": 423, "widest_gap_cm-1": 0, "zero_point_energy_meV_per_atom": 41.0, "vibrational_free_energy_meV_per_atom": {"50 K": 41, "100 K": 38, "200 K": 23, "298 K": -2, "600 K": -119, "1000 K": -332}, "vibrational_entropy_J_per_K_mol_atoms": {"50 K": 2.7, "100 K": 8.5, "200 K": 19.8, "298 K": 28.3, "600 K": 44.7, "1000 K": 57.2}, "isochoric_heat_capacity_J_per_K_mol_atoms": {"50 K": 5.1, "100 K": 12.2, "200 K": 19.9, "298 K": 22.4, "600 K": 24.3, "1000 K": 24.7}, "isochoric_specific_heat_at_298_K_J_per_g_K": 0.371, "mean_on_site_force_constant_N_per_m": {"Cu": 72, "Cr": 163, "Hf": 172, "S": 152}, "rms_displacement_along_one_axis_at_298_K_Å": {"Cu": 0.102, "Cr": 0.078, "Hf": 0.09, "S": 0.082}, "rms_displacement_along_one_axis_at_0_K_Å": {"Cu": 0.048, "Cr": 0.042, "Hf": 0.035, "S": 0.048}, "rms_displacement_by_axis_at_298_K_Å": {"Cu": {"a": 0.103, "b": 0.1, "c": 0.104}, "Cr": {"a": 0.079, "b": 0.076, "c": 0.079}, "Hf": {"a": 0.084, "b": 0.095, "c": 0.093}, "S": {"a": 0.084, "b": 0.081, "c": 0.083}}}, "ground_state": {"method": "r²SCAN", "program": "dft", "energy_above_hull_meV_per_atom": 0, "magnetic_order": "antiferromagnetic"}, "notes_on_the_results": {"notes": ["No Born charges could be had, so the LO–TO splitting is left out near Γ, and the top of each band of modes may be too low. So may the highest frequency, and any gap between the bands may be too wide or not be real.", "The zone's boundary is listed only where a wave doubles the cell. The softest mode there has 81% of its kinetic energy on Hf and 16% on S, and moves the atoms mostly along a. Hf moves furthest.", "The spectrum has no gap wider than 6 cm⁻¹.", "The forces are those of its calculated antiferromagnetic order at 0 K.", "The remaining notes are on the crystal's structure and ground state.", "Without a U, the gap in r²SCAN of a compound with moments on an open d shell can be several times too narrow."]}, "run_times": {"this_property": ["r²SCAN single point, 66 runs (spin-polarised): from 61 s (28 atoms, 108 k-points) to 5.8 min (56 atoms, 54 k-points) on 16 vCPUs, summing to 3.6 h.", "PBEsol+U single point, 6 runs (28 atoms, 24 k-points, spin-polarised): 28 to 49 s each on 4 vCPUs (AMD EPYC), summing to 3.6 min.", "PBEsol+U single point, 2 runs (28 atoms, spin-polarised): 29 s (72 k-points) and 64 s (128 k-points) on 16 vCPUs.", "PBEsol+U search for the lowest filling of the orbitals (28 atoms, 4 k-points, spin-polarised, light settings): 15 s on 4 vCPUs (AMD EPYC).", "PBEsol+U relaxation (28 atoms, 36 k-points, spin-polarised, 5 steps): 28 s on 16 vCPUs (AMD EPYC).", "PBEsol+U single point with band energies, 3 runs (28 atoms, 72 k-points, spin-polarised): from 21 s (bands at 4 k-points) to 47 s (bands at 70 k-points) on 16 vCPUs (AMD EPYC), summing to 1.7 min.", "phonopy, phonon spectrum and thermal properties from given force constants (14 atoms): 3 s on 4 vCPUs (AMD EPYC).", "phonopy, phonon density of states from given force constants (14 atoms): 3 s on 4 vCPUs (AMD EPYC).", "phonopy, phonon dispersion from given force constants (14 atoms): 2 s on 4 vCPUs (AMD EPYC).", "Together these used 60 vCPU-hours."]}}